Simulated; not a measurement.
{"formula": "Ba2LaInS5", "space_group": "Cmc2_1", "property": "electric field gradients and quadrupole couplings", "method": {"name": "r²SCAN+rVV10", "program": "dft", "known_error": "In our tests on 74 crystals, 83 quadrupole couplings of various elements lay typically 10% from the measured ones, and within 25% four times in five, though small ones can be far off."}, "notes": ["The gradients are for atoms at rest. Vzz is the tensor's principal value of largest size. A coupling is the size of eQVzz/h, for the isotope's tabulated quadrupole moment Q (Stone, IAEA, INDC(NDS)-0833, 2021). A site's number counts its element's sites in the structure's order.", "Spin–orbit coupling is left out, which can move the gradients at and beside In. In our tests it moved some heavy elements' by next to nothing, and Bi's in Bi₂Se₃ by over half.", "The remaining notes are on the crystal's structure and ground state.", "The gap in r²SCAN+rVV10 is typically 20 to 30% too narrow, by our tests."], "caution": "Some of these results are doubtful; see the notes after them.", "values": {"sites": {"Ba1": {"Vzz_1e21_V_per_m2": -4.77, "asymmetry": 0.32, "isotope": "137Ba", "quadrupole_coupling_size_MHz": 27.2, "highest_NQR_line_MHz": 13.9}, "Ba2": {"Vzz_1e21_V_per_m2": -5.93, "asymmetry": 0.35, "isotope": "137Ba", "quadrupole_coupling_size_MHz": 33.8, "highest_NQR_line_MHz": 17.3}, "La": {"Vzz_1e21_V_per_m2": -4.67, "asymmetry": 0.84, "isotope": "139La", "quadrupole_coupling_size_MHz": 23.3, "highest_NQR_line_MHz": 4.61}, "In": {"Vzz_1e21_V_per_m2": 11.5, "asymmetry": 0.74, "Vzz_axis": "towards a neighbouring S", "isotope": "115In", "quadrupole_coupling_size_MHz": 214, "highest_NQR_line_MHz": 34.1}, "S1": {"Vzz_1e21_V_per_m2": 10.1, "asymmetry": 0.94, "isotope": "33S", "quadrupole_coupling_size_MHz": 17.0, "highest_NQR_line_MHz": 9.67}, "S2": {"Vzz_1e21_V_per_m2": -0.192, "asymmetry": 0.94, "isotope": "33S", "quadrupole_coupling_size_MHz": 0.323, "highest_NQR_line_MHz": 0.184}, "S3": {"Vzz_1e21_V_per_m2": 6.7, "asymmetry": 0.1, "isotope": "33S", "quadrupole_coupling_size_MHz": 11.2, "highest_NQR_line_MHz": 5.63}, "S4": {"Vzz_1e21_V_per_m2": 0.91, "asymmetry": 0.32, "isotope": "33S", "quadrupole_coupling_size_MHz": 1.52, "highest_NQR_line_MHz": 0.773}, "S5": {"Vzz_1e21_V_per_m2": 11.7, "asymmetry": 0.12, "isotope": "33S", "quadrupole_coupling_size_MHz": 19.6, "highest_NQR_line_MHz": 9.81}}}, "structure": {"cell": {"a": 4.232, "b": 18.173, "c": 12.894}, "sites": [["Ba", "4a", 0, 0.1118, 0], ["Ba", "4a", 0, 0.1312, 0.3706], ["La", "4a", 0, 0.2122, 0.6669], ["In", "4a", 0, 0.4569, 0.2416], ["S", "4a", 0, 0.0461, 0.6359], ["S", "4a", 0, 0.2882, 0.0197], ["S", "4a", 0, 0.3214, 0.3154], ["S", "4a", 0, 0.365, 0.6831], ["S", "4a", 0, 0.493, 0.9148]], "relaxed_in": "r²SCAN+rVV10", "starting_structure": "a calculated one from the Alexandria database"}, "ground_state": {"method": "r²SCAN+rVV10", "program": "dft", "energy_above_hull_meV_per_atom": 24, "magnetic_order": "none"}, "notes_on_the_results": {"notes": ["By Löwdin's projections, In's p orbital along the axis of Vzz holds 0.49 electrons, and the two across it 0.53 each on average. These counts move charge from anions to cations, so they compare only between sites with like neighbours, and to about 0.03 electron. In our tests an imbalance of under 0.2 electron followed the gradient poorly.", "Where the asymmetry is near 1, Vzz's sign and axis say little."]}, "run_times": {"this_property": ["r²SCAN+rVV10 single point with electric field gradients (18 atoms, 80 k-points): 16 s on 16 vCPUs (AMD EPYC).", "r²SCAN+rVV10 single point (18 atoms, 80 k-points): 26 s on 16 vCPUs (AMD EPYC).", "Together these used 11 vCPU-minutes."]}}